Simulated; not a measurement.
{"formula": "CsK2LaBr6", "space_group": "R3", "property": "Bader charges", "method": {"name": "r²SCAN+rVV10, with Bader's analysis of the density", "program": "our DFT code", "known_error": "In our tests on over 100 crystals, our DFT code's and VASP's mean charges of an element differed by 0.01 e in the median, and by about 0.3 e at most, in perchlorates, where our DFT code's match a calculation with all the electrons."}, "notes": ["A Bader charge is not an oxidation state: in a salt it's usually smaller, and in an alloy it also counts how the atoms share the space.", "Our own script averages the atoms' charges, and gives any maximum of the density on a bond between two like atoms of a non-metal or metalloid to those atoms.", "The remaining notes are on the crystal's structure and ground state.", "The gap of a halide in r²SCAN+rVV10 is typically 25 to 35% too narrow, by our tests."], "structure": {"cell": {"a": 8.214, "c": 21.288}, "sites": [["Cs", "3a", 0, 0, 0], ["K", "3a", 0, 0, 0.2069], ["K", "3a", 0, 0, 0.7278], ["La", "3a", 0, 0, 0.524], ["Br", "9b", 0.0396, 0.3473, 0.1187], ["Br", "9b", 0.0871, 0.7157, 0.2806]], "relaxed_in": "r²SCAN+rVV10", "starting_structure": "a calculated one from the Alexandria database"}, "values": {"mean_charges_e": {"Cs": 0.86, "K": 0.85, "La": 2.03, "Br": -0.76}, "mean_basin_volumes_Å3": {"Cs": 40.3, "K": 22.1, "La": 22.1, "Br": 46.3}}, "ground_state": {"method": "r²SCAN+rVV10", "program": "our DFT code", "energy_above_hull_meV_per_atom": 72, "magnetic_order": "none"}, "notes_on_the_results": {"notes": ["The basins leave out 7% of the cell, where the density is under 0.001 electrons per bohr³."]}, "run_times": {"this_property": ["Our DFT code, r²SCAN+rVV10 single point with Bader charges (10 atoms, 98 k-points): 54 s on 4 vCPUs (Intel Xeon)."]}}